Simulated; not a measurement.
{"formula": "PbB4O7", "space_group": "Pmn2_1", "property": "relaxed structure and ground state", "method": {"name": "r²SCAN+D4", "program": "dft", "in_general": "The crystal is relaxed with density functional theory in a plane-wave PAW code, using r²SCAN+D4, with spin. That is r²SCAN, a meta-GGA functional, with the D4 correction for dispersion forces. DFT starts from a learned potential's guess (PET-MAD or PET-OMat) where that lies near the starting structure, and from the starting structure too where the guess goes far. A few collinear magnetic orders are tried wherever a moment survives, and the relaxation keeps the starting symmetry unless such an order lowers it. All this is at 0 K, for perfectly ordered crystals, without zero-point energy, spin–orbit coupling or a Hubbard U. D4 adds an attraction between pairs of atoms, whose strength goes by their elements, their numbers of neighbours and their estimated charges, and a term for triples. For many elements the pairs' strength can change abruptly with the number of neighbours, which put steps of up to 40 meV per atom in the energies of their measured crystals as we scaled the cells. Such steps turned up with Be, Na, Mg, K, Ca, Cr, Mn, Fe, Co, Ni, Rb, Sr, Tc, Ru, Pd, In, Sn, Cs, Ba, Eu, Re, Os, Tl and Pb, though seldom with some of them. Smaller ones, of up to about 7 meV per atom, also turned up with some of the other elements, most often Mo and W.", "caveats": ["Spin–orbit coupling, which is left out, may narrow this gap. In our tests on 186 insulators with lead, pooled over methods from PBE and r²SCAN to hybrids and G₀W₀, it took 0.3 eV off the gap in the median, and up to 1.4."]}, "notes": ["The dispersion term of r²SCAN+D4 can change abruptly with an atom's number of neighbours. As we scaled measured crystals' cells, this put steps of up to 13 meV per atom in the energies of some with Pb. We didn't check this crystal or its elements' references for such a step. One could make its cell and energy wrong."], "structure": {"cell": {"a": 10.825, "b": 4.448, "c": 4.238}, "sites": [["Pb", "2a", 0, 0.1983, 0], ["B", "4b", 0.122, 0.6741, 0.496], ["B", "4b", 0.2485, 0.8232, 0.9694], ["O", "2a", 0, 0.7656, 0.3884], ["O", "4b", 0.1365, 0.7292, 0.8289], ["O", "4b", 0.1441, 0.3603, 0.4219], ["O", "4b", 0.22, 0.8712, 0.3242]], "relaxed_in": "r²SCAN+D4", "starting_structure": "a measured one from the Crystallography Open Database", "before_relaxation": {"space_group": "Pmn2_1", "cell": {"a": 10.86, "b": 4.463, "c": 4.251}, "sites": [["Pb", "2a", 0, 0.1984, 0], ["B", "4b", 0.1224, 0.675, 0.4932], ["B", "4b", 0.2479, 0.82, 0.9652], ["O", "2a", 0, 0.765, 0.3842], ["O", "4b", 0.1361, 0.73, 0.8252], ["O", "4b", 0.1448, 0.362, 0.4182], ["O", "4b", 0.2195, 0.872, 0.3182]]}}, "values": {"volume_Å3_per_atom": 8.5, "density_g_per_cm3": 5.9, "formation_energy_eV_per_atom": -2.463, "band_gap_eV": 4.82, "least_direct_gap_eV": 5.51, "magnetic_order": "none"}, "measured": ["Measured at 293 K: a = 10.860 Å, b = 4.463 Å and c = 4.251 Å (Corker and Glazer, Acta Crystallographica B, 1996; COD 2101476). The relaxed volume is 1.0% smaller. In the measured cell, the relaxed fractional coordinates put every atom within 0.02 Å of its measured place."], "notes_on_the_results": {"notes": ["Relaxed PbB₄O₇: space group Pmn2_1, 24 atoms in the primitive cell, 8.50 Å³ per atom, 5.90 g/cm³", "Neighbours: Pb has 10 O at 2.48 to 3.01 Å [4 more O at 3.11 to 3.14 Å]. B1 and B2 have 4 O at 1.41 to 1.56 Å. O1 has 2 B at 1.46 Å (130° apart) and 1 Pb at 2.53 Å. O2 has 2 B at 1.41 and 1.44 Å (124° apart) and 2 Pb at 2.66 and 2.88 Å. O3 has 2 B at 1.43 and 1.45 Å (131° apart) and 2 Pb at 2.48 and 2.99 Å. O4 has 3 B (1 at 1.53, 1 at 1.55 and 1 at 1.56 Å). The shortest Pb–B distance is 3.17 Å.", "Formation energy: −2.463 eV per atom, from fcc Pb (space group Fm-3m), α-rhombohedral B (space group R-3m) and O₂ molecules.", "Magnetism: no moments survive from a start with parallel spins.", "Band gap (r²SCAN+D4): 4.82 eV, indirect, from the zone-boundary point k = (0, 0.5, 0) to Γ. The least direct gap is 5.51 eV, at Γ. Spin–orbit coupling, which is left out, may narrow this gap. In our tests on 186 insulators with lead, pooled over methods from PBE and r²SCAN to hybrids and G₀W₀, it took 0.3 eV off the gap in the median, and up to 1.4. Here k is in the reciprocal axes of the conventional cell."]}, "run_times": {"this_calculation": ["r²SCAN+D4 single point, 2 runs (24 atoms): 38 s (196 k-points) and 49 s (60 k-points, spin-polarised) on 4 vCPUs.", "r²SCAN+D4 relaxation (24 atoms, 60 k-points, 6 steps): 19 s on 16 vCPUs (AMD EPYC).", "r²SCAN+D4 single point with band energies (24 atoms, 60 k-points, bands at 87 k-points): 16 s on 16 vCPUs (AMD EPYC).", "r²SCAN+D4 single point with band energies (24 atoms, 60 k-points, bands at 25 k-points): 26 s on 4 vCPUs (AMD EPYC).", "Together these used 17 vCPU-minutes."]}}